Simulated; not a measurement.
{"formula": "TeO2", "space_group": "P4_12_12", "property": "the gap and the moments in a hybrid functional", "method": {"name": "a hybrid functional, starting from the crystal as relaxed in r²SCAN", "program": "dft", "settings": {"hybrid": "PBE0"}, "run_in": "PBE0", "as_run": ["The DFT code calculated the crystal as relaxed in r²SCAN, with no atom moved, in PBE0, which has 25% exact exchange at every range, with the rest of exchange and correlation from PBE."], "in_general": "Bands and any moments are made self-consistent in the hybrid from the ground state's magnetic order, with atoms held and without spin–orbit coupling. The less a crystal screens, the more exact exchange it needs. In our tests against 125 nonmagnetic solids' measured gaps, HSE06 was mostly nearer where PBE0 gave under 5 eV, which averaged 0.5 too wide. PBE0 was nearer above. Beyond 6.5 eV both fell short. The DFT code gives the levels and the moments, and our own scripts find the band edges among them."}, "notes": ["The DFT code calculated the crystal as relaxed in r²SCAN, with no atom moved, in PBE0, which has 25% exact exchange at every range, with the rest of exchange and correlation from PBE."], "structure": {"cell": {"a": 4.845, "c": 7.7}, "sites": [["Te", "4a", 0.0299, 0.0299, 0], ["O", "8b", 0.1392, 0.2618, 0.1841]], "relaxed_in": "r²SCAN", "starting_structure": "a measured one from the Crystallography Open Database"}, "values": {"band_gap_by_PBE0_in_eV": 4.87}, "notes_on_the_results": {"notes": ["Band gap (PBE0): 4.87 eV, indirect, from a point near k = (0.33, 0, 0) to a point near k = (0.25, 0.25, 0). The least direct gap is 4.94 eV, at a point near k = (0.24, 0.24, 0). r²SCAN's own gap is 3.43 eV, and its least direct gap is 3.50 eV. Here k is in the reciprocal axes of the conventional cell."]}, "run_times": {"this_calculation": ["PBE0 single point with band energies (12 atoms, 32 k-points, bands at 2 k-points): 15 s on 16 vCPUs (AMD EPYC)."]}}